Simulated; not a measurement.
{"formula": "Zr2FeIr", "space_group": "Fm-3m", "property": "optical response and colour of a metal", "method": {"name": "r²SCAN", "program": "dft", "known_error": "In our tests on 21 metals, its reflectance near 633 nm missed the measured one by 4 percentage points in the median, but by 19 to 28 in copper, TiN and AuAl₂, and in an earlier test by 38 in VN."}, "notes": ["The spectrum is that of independent particles, without local fields or spin–orbit coupling. The free electrons' damping isn't calculated, but taken as 0.1 eV. The transitions between bands are smeared by 0.1 eV, and their lifetimes, which would smooth peaks and dips, are left out.", "A reflectance is a flat surface's at normal incidence, and the colour is that of its mirror reflection in daylight. They and ε are means over polarisations. The film is free-standing and has that mean ε, and the sunlight is AM1.5G. The sphere is far smaller than the wavelength, and a value for a range is a mean over photon energy.", "These are the figures of the magnetic order that is given, and can change much with that order. The plasma energy and colour can be far off if the moments are false.", "The lowest plasmon is taken as the first energy at which ε₁ rises through zero with an ε₂ under 2, or under 5 if that zero is sharp. The strongest peak of energy loss can lie far higher. Over 8 eV ε₁ often grazes zero, so the plasmon can be many eV wide, and another zero could have counted. Its energy hasn't been tested against measurement.", "The remaining notes are on the crystal's structure and ground state.", "r²SCAN puts the magnetic metals Cr, Fe and Co too low in energy beside many of their compounds, so one that has been made can seem unstable, most of all where that element is among its competing phases.", "r²SCAN can give a metal moments that are too large, or that the real one lacks, and can choose the wrong order."], "structure": {"cell": {"a": 6.511}, "sites": [["Zr", "8c", 0.25, 0.25, 0.25], ["Fe", "4a", 0, 0, 0], ["Ir", "4b", 0.5, 0.5, 0.5]], "relaxed_in": "r²SCAN", "starting_structure": "a calculated one from the Alexandria database"}, "values": {"unscreened_plasma_energy_of_free_electrons_eV": 4.1, "lowest_plasmon_eV": 12.94, "interband_onset_eV": null, "reflectance_percent": {"450 nm": 51, "550 nm": 52, "633 nm": 49, "650 nm": 50}, "permittivity_at_633_nm": {"ε1": 3.7, "ε2": 18}, "interband_ε2": {"0.5 eV": 52, "0.75 eV": 53, "1 eV": 32, "1.25 eV": 31, "1.5 eV": 28, "2 eV": 18, "3 eV": 16, "5 eV": 15}, "colour_CIELAB": {"L*": 77, "a*": -3, "b*": 0, "C*": 3}, "sunlight_absorbed_by_an_opaque_piece_percent": 43, "daylight_through_a_10_nm_film_percent": 22, "absorption_of_a_small_sphere_in_water_um2_per_um3": {"400 to 700 nm": 13, "700 to 1350 nm": 5.1}, "mean_interband_ε2_from_800_to_2500_nm": 38}, "ground_state": {"method": "r²SCAN", "program": "dft", "energy_above_hull_meV_per_atom": 59, "magnetic_order": "ferromagnetic"}, "notes_on_the_results": {"notes": ["The mean ε₁ first rises through zero at 1.14 eV, but with an ε₂ of 29 that is too damped to count as a plasmon. The lowest zero that is sharp, or has little loss, is the plasmon at 12.94 eV.", "Up to 8 eV, the mean ε₂ of the transitions between bands has a local peak of 16 at 4.8 eV. It is already over 1 at 0.3 eV, the lowest energy that is looked at, so no onset is given. A clear window, in which it stays under 1 just above the plasmon, is looked for only where the plasmon lies under 5 eV.", "Between 0.5 and 5 eV, a small sphere of it in water absorbs with its most prominent peak at 4.32 eV, where its cross-section for each volume is 35 μm² per μm³ and ε is 1.1 + 11i. The sphere's plasmon needs ε₁ near −3.5 and a small ε₂."]}, "run_times": {"this_property": ["r²SCAN single point with independent-particle optics (4 atoms, 3,456 k-points, 72 bands, k·p interpolation between the k-points, spin-polarised): 86 s on 4 vCPUs (AMD EPYC)."]}}